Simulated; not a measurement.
{"series": "A molecule breaks one of a surface atom's bonds (the etchant: HF; the surface: Si(100)-(2×1), with one H on each dimer atom; the site: 1; the bond: to *GeH (a dimer bond); the atom's end groups: F; the atom's bonds to the solid: 3; the atom's replaced neighbours: 3 Ge)", "what_changes": "the proton's relay", "about": "These values are gathered from the members' own records, and the series may have further members that aren't given here. A pair of members is compared in the methods that have both. The methods disagree on it if two put it in opposite orders, each by more than any stated margin, and it's otherwise too close to tell if one is within that margin. Signs are counted likewise. A percentage is null where the mean size is within the margin. Agreement between methods doesn't show that they're right.", "quantities": [{"quantity": "the adsorption energy, in eV", "methods_and_checks": ["Plane-wave PAW DFT on slabs in the DFT code, with no zero-point terms. A learned potential proposed the structures, r²SCAN+rVV10 converged them, and any other method is a single point on those. Where 17 saddles from the same search were set against experiments, mostly for small molecules on silicon and metals, r²SCAN+rVV10's energy from the gas was off by 0.38 eV on average (70% of their mean size), and too low in 16. Against seven measured activation energies of eliminations from silanes, halodisilanes and germanes in the gas, r²SCAN+rVV10 with zero-point terms was off by 0.18 eV on average (8%), and missed our mark on the changes between like reactions (0.28 eV off, or about 100% of their mean size). On those molecules ωB97M-V (7%) and CCSD(T) (5%) met our marks. The highest step of one atom's removal didn't predict the measured activation energies of eight whole etches of Si and SiO₂, and missed our mark. Three of those, all by halogens or their atoms, had a stage for which no path to a stable product was found, and the other five were off by 0.8 eV on average (about 80%). RPBE has no dispersion term, so can put a state that dispersion binds, as it does a large adsorbed molecule, far too high. The methods' agreement is therefore also counted without it."], "members": [{"member": "H₂O", "note": "Its own record lists a doubt. Its path starts with one bond already parted, for which no saddle was located.", "r²SCAN+rVV10": -0.83, "HSE06-D3(BJ)": -0.72, "rev-vdW-DF2": -0.73, "RPBE": -0.28}, {"member": "none", "note": "Its own record lists a doubt.", "r²SCAN+rVV10": -0.37, "HSE06-D3(BJ)": -0.31, "rev-vdW-DF2": -0.32, "RPBE": -0.06, "ωB97M-V": -0.36}]}, {"quantity": "the reaction energy, in eV", "methods_and_checks": ["Plane-wave PAW DFT on slabs in the DFT code, with no zero-point terms. A learned potential proposed the structures, r²SCAN+rVV10 converged them, and any other method is a single point on those. Where 17 saddles from the same search were set against experiments, mostly for small molecules on silicon and metals, r²SCAN+rVV10's energy from the gas was off by 0.38 eV on average (70% of their mean size), and too low in 16. Against seven measured activation energies of eliminations from silanes, halodisilanes and germanes in the gas, r²SCAN+rVV10 with zero-point terms was off by 0.18 eV on average (8%), and missed our mark on the changes between like reactions (0.28 eV off, or about 100% of their mean size). On those molecules ωB97M-V (7%) and CCSD(T) (5%) met our marks. The highest step of one atom's removal didn't predict the measured activation energies of eight whole etches of Si and SiO₂, and missed our mark. Three of those, all by halogens or their atoms, had a stage for which no path to a stable product was found, and the other five were off by 0.8 eV on average (about 80%). RPBE has no dispersion term, so can put a state that dispersion binds, as it does a large adsorbed molecule, far too high. The methods' agreement is therefore also counted without it. A relay comes back unchanged, so it can't change this energy. Any differences here only show which forms of the surface and the product each case's search found."], "members": [{"member": "H₂O", "note": "Its own record lists a doubt.", "r²SCAN+rVV10": -1.45, "HSE06-D3(BJ)": -1.25, "rev-vdW-DF2": -1.28, "RPBE": -0.83, "ωB97M-V": -1.48}, {"member": "none", "note": "Its own record lists a doubt.", "r²SCAN+rVV10": -1.45, "HSE06-D3(BJ)": -1.25, "rev-vdW-DF2": -1.28, "RPBE": -0.83, "ωB97M-V": -1.48}], "agreement": {"margin": 0.03, "all methods but RPBE": {"on_each_member's_sign": {"agree": 2, "disagree": 0}, "on_each_pair's_order": {"agree": 0, "disagree": 0, "too_close_to_tell": 1}}, "all methods": {"on_each_member's_sign": {"agree": 2, "disagree": 0}, "on_each_pair's_order": {"agree": 0, "disagree": 0, "too_close_to_tell": 1}}, "HSE06-D3(BJ) against r²SCAN+rVV10": {"on_each_member's_sign": {"agree": 2, "disagree": 0}, "on_each_pair's_order": {"agree": 0, "disagree": 0, "too_close_to_tell": 1}, "mean_difference": 0.2, "mean_absolute_difference_as_percent_of_the_mean_size": 13.8, "mean_absolute_difference_in_changes_between_members_as_percent_of_their_mean_size": null}, "rev-vdW-DF2 against r²SCAN+rVV10": {"on_each_member's_sign": {"agree": 2, "disagree": 0}, "on_each_pair's_order": {"agree": 0, "disagree": 0, "too_close_to_tell": 1}, "mean_difference": 0.17, "mean_absolute_difference_as_percent_of_the_mean_size": 11.7, "mean_absolute_difference_in_changes_between_members_as_percent_of_their_mean_size": null}, "ωB97M-V against r²SCAN+rVV10": {"on_each_member's_sign": {"agree": 2, "disagree": 0}, "on_each_pair's_order": {"agree": 0, "disagree": 0, "too_close_to_tell": 1}, "mean_difference": -0.03, "mean_absolute_difference_as_percent_of_the_mean_size": 2.1, "mean_absolute_difference_in_changes_between_members_as_percent_of_their_mean_size": null}, "RPBE against r²SCAN+rVV10": {"on_each_member's_sign": {"agree": 2, "disagree": 0}, "on_each_pair's_order": {"agree": 0, "disagree": 0, "too_close_to_tell": 1}, "mean_difference": 0.62, "mean_absolute_difference_as_percent_of_the_mean_size": 42.8, "mean_absolute_difference_in_changes_between_members_as_percent_of_their_mean_size": null}}}]}